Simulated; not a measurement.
{"formula": "ZnSc2S4", "space_group": "Fd-3m", "property": "surface energy and band edges", "of": {"face": "(1 0 0)", "terminations": ["half a plane of Zn, with Sc2S4 at 1.31 Å beneath it as cut", "half a plane of Zn, with Sc2S4 at 1.31 Å beneath it as cut"]}, "method": {"name": "r²SCAN on a slab, with HSE06 for the band edges that are marked so", "program": "dft", "known_error": "In our tests on ten faces, ionisation energies were on average 0.4 eV off in HSE06 and 0.8 in r²SCAN, and up to 1.1 and 1.7 too low (MgO), and seven faces' affinities 0.3 and 0.4 eV off on average, and up to 0.9 and 1.2; the surface energy is untested."}, "notes": ["The band edges are the crystal's own, and leave out the face's states in the gap, which either side may hold.", "The cut leaves half of one plane on each side, and a face that ends in a whole plane can have very different values.", "The cut breaks 7.3 Sc–S (2.58 Å) and 3.6 Zn–S (2.35 Å) bonds per nm², for the two new faces together.", "The slab's two sides end in the same planes, but their atoms may lie differently, so its energy and stress are their means, and any pair of numbers has one for each.", "The slab is bare and stoichiometric. A learned potential (PET-OMat) chose its cut and starting positions, from which r²SCAN relaxed it, with its middle held. A reconstruction may have been missed."], "caution": "Some of these results are doubtful; see the notes after them.", "structure": {"origin_choice": 2, "cell": {"a": 10.491}, "sites": [["Zn", "8a", 0.125, 0.125, 0.125], ["Sc", "16d", 0.5, 0.5, 0.5], ["S", "32e", 0.2545, 0.2545, 0.2545]], "relaxed_in": "r²SCAN", "starting_structure": "a calculated one from the Materials Project", "slab": {"atoms": 84, "thickness_A": 15.7, "surface_cell": {"a": 7.42, "b": 14.84, "gamma": 90.0}}}, "values": {"mean_surface_energy_J_per_m2": 0.66, "ionisation_energy_eV": [6.16, 6.19], "electron_affinity_eV": [5.23, 5.26], "ionisation_energy_hse06_eV": [6.51, 6.54], "electron_affinity_hse06_eV": [4.94, 4.97], "filled_surface_states_above_valence_top_eV": 0.31, "mean_tensile_surface_stress_averaged_over_directions_N_per_m": -0.1, "outer_atoms_move_out_from_slab_middle_A": [{"Zn": -1.62}, {"Zn": -1.64}]}, "ground_state": {"method": "r²SCAN", "program": "dft", "energy_above_hull_meV_per_atom": 3, "magnetic_order": "none"}, "notes_on_the_results": {"notes": ["Relaxing forms new Zn–S bonds of 2.52 Å in place of severed ones.", "It moves Zn atoms by up to 1.7 Å, so the values are of a face that has rearranged, and may no longer end as it was cut.", "The surface stress isn't converged with thickness: a thinner slab gives 0.2 N/m.", "The remaining notes are on the crystal's structure and ground state.", "Learned potentials relaxed some other structures of this formula and put them higher, and DFT didn't calculate them, so one may still be lower.", "At its size, the gap in r²SCAN is typically 20 to 40% too narrow, by our tests, and can be under half the real one."]}, "run_times": {"this_property": ["The learned potential PET-OMat, first guess at the structure, which DFT may not use (14 atoms): 10 s on 4 vCPUs (AMD EPYC).", "The learned potential PET-OMat, screening and relaxations of candidate slabs, 3 runs (at most 128 atoms): from 66 s (1 face) to 5.4 min (8 faces) on 16 vCPUs, summing to 7.6 min.", "r²SCAN single point, 15 runs: from 21 s (56 atoms, 6 k-points, cell with vacuum) to 4.7 min (84 atoms, 32 k-points, cell with vacuum) on 16 vCPUs (AMD EPYC), summing to 15 min.", "r²SCAN single point, 3 runs: from 24 s (14 atoms, 120 k-points) to 50 s (42 atoms, 6 k-points, cell with vacuum) on 4 vCPUs (AMD EPYC), summing to 1.9 min.", "r²SCAN relaxation in a fixed cell, 6 runs (cell with vacuum): from 29 s (42 atoms, 9 k-points, 7 steps) to 2.4 min (84 atoms, 6 k-points, 8 steps) on 16 vCPUs (AMD EPYC), summing to 5.9 min.", "r²SCAN single point with band energies, 3 runs (bands at 14 k-points, cell with vacuum): from 76 s (70 atoms, 12 k-points) to 2.1 min (84 atoms, 8 k-points) on 16 vCPUs (AMD EPYC), summing to 5.5 min.", "r²SCAN single point with band energies (14 atoms, 4×4×4 k-mesh, bands at 1 k-point): 8 s on 4 vCPUs (AMD EPYC).", "HSE06 single point (14 atoms, 4×4×4 k-mesh): 22 s on 16 vCPUs (AMD EPYC).", "HSE06 single point, 3 runs (6 k-points, cell with vacuum): from 1.7 min (42 atoms) to 4.0 min (56 atoms) on 16 vCPUs (AMD EPYC), summing to 8.9 min.", "Together these used 12 vCPU-hours.", "These runs were for 4 cuts of its faces together."]}}